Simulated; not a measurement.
{"material": "amorphous Al₁O₀.₃₃N₀.₇₈ on monolayer MoS₂", "family": "amorphous insulators on monolayer channels", "design": {"channel": "MoS2", "host": "Al", "guest": null, "share": 0.3, "nitrogen": 0.7}, "what": "band alignment of amorphous Al₁O₀.₃₃N₀.₇₈ and monolayer MoS₂, as the mean of 12 stacks", "method": "A stack is periodic, with one perfect trigonal prismatic sheet of 12 formula units between the two faces of a film of the insulator. The film was melted and quenched alone by the learned potential PET-MAD, with every mass set to 25 u, and four hydrogens on each face, which extra anions balance (two H₂O in an oxide). Restraints kept it within 21 Å, the anions apart, and each hydrogen on an anion near its face. That potential, with D3's dispersion, laid the sheet on the film and set the stack's height. Then r²SCAN+rVV10 relaxed its atoms for up to about eight steps at Γ, and r²SCAN at one other k-point lined up the sheet and the film's middle by the potentials at their atoms. The insulator's edges are medians over 6 cells of the glass alone, which PET-MAD quenched and r²SCAN relaxed. They are from PBE0 with 1/ε∞ of exact exchange, in one snapshot of PET-MAD's zero-point and 300 K vibrations. The sheet is cut from the 2H crystal, as r²SCAN+rVV10 relaxes that. Its edges are the free sheet's in HSE06, each moved as spin–orbit coupling moves r²SCAN's. The code is our DFT code, but for the crystal, the spin–orbit shifts and the glass's ε∞, which are VASP's. VASP is version 6.6.1, in our patched build r9 for the channel, and our patched build r10 for the permittivity. Stacks and cells of the glass are tested by their structures, with limits of our own, and those that fail are left out of the means. A stack fails if its film flew apart in the melt, if its film is polarised, if it holds a molecule of N₂, or if it partly crystallised. A cell of the glass fails for either of the last two reasons, and also counts as partly crystallised if neighbouring cations' bond-order vectors q₆ overlap by over 0.5 on average. One with a bond between two anions is also run in r²SCAN on 2×2×2 k-points, and fails unless it has a gap of at least 0.5 eV there. Any that fail several tests are counted under only one. The method's own check against measurements was made without these tests. A film counts as polarised if its ions' formal charges, such as −2 for O, add up to a dipole of over 15 e Å, or if its potential varies by over 1 eV with depth. That potential is r²SCAN's at the atoms, less the bulk glass's, averaged over each of six layers 3 Å deep, and without the part that the two surfaces share in the median of this design's films. PET-MAD gives forces in two ways, as the gradient of its energy and by a quicker direct prediction, which needn't agree with it. The glass alone was quenched with the gradient. The stacks, and the glasses in the method's own check against measurements, were quenched with the direct forces. The optical permittivity is from r²SCAN in VASP.", "check_against_measurements": {"summary": "This method failed its check, against 20 barriers for holes by photoemission on MoS₂ and WS₂ of one or more layers. A change of insulator was 1.31 eV off (root mean square), where 0.5 was allowed and predicting no change gives 1.28. The values were 1.0 eV off, and the worst, one each of TiO₂ and ZnO, 2.5 eV. Three changes of channel on silica were 0.95 eV off, against 0.57. Six conduction edges by internal photoemission were from 0.4 eV too low to 1.4 eV too high. These figures are from before hydrogen was tethered to the anions in the melt. The channel's gap, which the barrier for electrons subtracts, is unchecked, as are the density, the permittivity and the bonds.", "properties": {}}, "caveats": ["A stack has a gap if r²SCAN gives it over 0.3 eV at its one k-point. The others are averaged in, and the mean is unsound if they are the majority.", "By our own rule, a cell is partly crystallised if its cations' strongest Bragg peak is over half a perfect crystal's. Glassy ones have 0.15 to 0.4 of it, and some lie between.", "The hybrid's gaps of these glasses can miss those of real films by about 2 eV either way. Silica's is 9.9 eV against a measured 8.9 (Afanas'ev and Stesmans, 2000).", "The quick quench leaves defects in some films, such as molecules of water, or silicon with under four anions."], "caution": "Some of these results are doubtful; see the notes after them.", "percent_of_stacks_with_a_gap": 91.667, "channel_gap_ev": 2.088, "values": {"electron_barrier_ev": 1.532, "hole_barrier_ev": 0.627, "insulator_gap_ev": 4.247, "density_g_cm3": 3.034, "optical_permittivity": 3.93}, "standard_errors_of_sampling": {"electron_barrier_ev": 0.156, "hole_barrier_ev": 0.146, "insulator_gap_ev": 0.084, "density_g_cm3": 0.021, "optical_permittivity": 0.024}, "standard_deviation_between_stacks_ev": 0.496, "with_the_glass_edges_from": {"r2scan": {"electron_barrier_ev": 1.215, "hole_barrier_ev": -0.492}, "hse06": {"electron_barrier_ev": 1.312, "hole_barrier_ev": 0.185}, "dielectric_dependent_pbe0_at_rest": {"electron_barrier_ev": 1.663, "hole_barrier_ev": 0.601}}, "tests_of_the_structures": {"stacks": {"calculated": 16, "passed": 12, "polarised": 4}, "cells_of_the_glass": {"calculated": 6, "passed": 6}}, "estimate_for_four_sheets": {"how": "No such stack was calculated. Four free sheets' edges are placed by the potentials at their outermost sheet's atoms, in the monolayer's line-up. They are from a 6×6 k-mesh, which can widen the gap by about 0.1 eV.", "electron_barrier_ev": 1.54, "hole_barrier_ev": 1.167, "channel_gap_ev": 1.541}, "definitions": "The barrier for holes is the channel's valence edge less the insulator's, and that for electrons is the insulator's conduction edge less the channel's. By our own rule, the glass's valence edge passes over one filled level for every 20 anions, which in oxides usually puts it 0.2 to 0.7 eV under the highest, and with nitrogen can put it further. Its conduction edge passes over up to as many empty levels that are spread over fewer than ten atoms.", "notes_on_the_results": {"caveats": ["The barriers rest on the dipoles of the film's faces, which the potential and the assumed amount of hydrogen set, and the standard errors leave that out. The potential feels no long-range field, and nothing keeps a film unpolarised. So a stack's barriers are for the film's middle, between faces whose own can differ by up to 1 eV in the stacks that count. An insulator that is grown on a sheet may meet it quite differently, and its screening of the sheet's gap isn't included."]}, "run_times": ["r²SCAN and HSE06 on the channel in our DFT code, 2 runs (3 to 12 atoms): 8 to 30 s each on 16 vCPUs (AMD EPYC, Intel Xeon).", "melt and quench of the film with PET-MAD, 16 runs (163 atoms): 945 to 3,179 s each on 4 vCPUs (AMD EPYC, Intel Xeon).", "relaxation of the sheet on the film with PET-MAD and D3, 16 runs (199 atoms): 350 to 1,351 s each on 4 vCPUs (AMD EPYC, Intel Xeon).", "r²SCAN+rVV10 relaxation of the stack in our DFT code, 16 runs (199 atoms): 61 to 206 s each on 16 vCPUs (AMD EPYC, Intel Xeon).", "melt, quench and vibrations of the glass with PET-MAD, on its energy's gradient, 6 runs (135 atoms): 4,483 to 4,625 s each on 4 vCPUs (AMD EPYC).", "r²SCAN relaxation of the glass in our DFT code, 6 runs (135 atoms): 66 to 176 s each on 16 vCPUs (AMD EPYC).", "levels of the glass in our DFT code, once with HSE06 and twice with dielectric-dependent PBE0, 6 runs (135 atoms): 134 to 224 s each on 16 vCPUs (AMD EPYC, Intel Xeon)."]}